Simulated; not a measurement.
{"formula": "Ag4Al5", "space_group": "P-1", "property": "plasma frequency and Fermi velocity", "method": {"name": "r²SCAN", "program": "The DFT code and BoltzTraP2 26.3.1", "known_error": "In our tests on 28 metals, its plasma frequencies missed the measured ones by 13% in the median and were mostly too high, most of all in the magnets Fe and FeSn, at 1.7 and 2.6 times the measured."}, "notes": ["BoltzTraP2 interpolated the bands from 15562 irreducible k-points. The sums over the Fermi surface are at 300 K, without spin–orbit coupling. The plasma frequency is Drude's, unscreened. All electrons are taken to have one mean free path λ, which isn't calculated. Correlations that make electrons heavier are left out."], "structure": {"cell": {"a": 4.997, "b": 5.001, "c": 7.319, "alpha": 70.77, "beta": 89.83, "gamma": 60.48}, "sites": [["Ag", "2i", 0.0995, 0.1258, 0.324], ["Ag", "2i", 0.4321, 0.4532, 0.3265], ["Al", "1a", 0, 0, 0], ["Al", "2i", 0.2279, 0.2166, 0.6632], ["Al", "2i", 0.3361, 0.3284, 0.9991]], "relaxed_in": "r²SCAN", "starting_structure": "a calculated one from the Alexandria database"}, "values": {"plasma_frequency_eV": 6.32, "rms_fermi_velocity_1e5_m_per_s": 9.23, "resistivity_times_mean_free_path_1e-16_ohm_m2": 12.2, "lowest_plasma_frequency_eV": 6.01, "highest_plasma_frequency_eV": 6.61, "resistivity_times_mean_free_path_along_best_axis_1e-16_ohm_m2": 11.3, "resistivity_times_mean_free_path_along_worst_axis_1e-16_ohm_m2": 13.0}, "ground_state": {"method": "r²SCAN", "program": "dft", "energy_above_hull_meV_per_atom": 38, "magnetic_order": "none"}, "notes_on_the_results": {"notes": ["The plasma frequency is 6.61 eV at 19° from [1−10], 6.34 at 5° from [110] and 6.01 at 19° from the normal to the ab plane, with a root mean square of 6.32. On their own k-mesh, these sums have 0.29 states per eV and atom at the Fermi level.", "The resistivity times λ is 11.3 × 10⁻¹⁶ Ω m² at 21° from [1−1−1], 12.2 at 14° from [110] and 13.0 at 21° from [01−1], with a harmonic mean of 12.2."]}, "run_times": {"this_property": ["r²SCAN single point with band energies, 22 runs (9 atoms, 320 k-points): from 12 s (bands at 320 k-points) to 35 s (bands at 1,556 k-points) on 16 vCPUs (AMD EPYC), summing to 8.5 min.", "BoltzTraP2, band interpolation and Boltzmann transport, 3 runs (9 atoms, 5 bands): from 16 s (271 irreducible k-points) to 27 s (1,982 irreducible k-points) on 4 vCPUs, summing to 62 s.", "BoltzTraP2, band interpolation and Boltzmann transport, 2 runs (9 atoms, 5 bands): 62 s (5,266 irreducible k-points) and 15 min (15,562 irreducible k-points) on 32 vCPUs.", "Together these used 11 vCPU-hours."]}}